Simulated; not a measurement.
{"formula": "NbTe2", "space_group": "R-3m", "property": "electric field gradients and quadrupole couplings", "method": {"name": "r²SCAN+rVV10", "program": "dft", "known_error": "In our tests on 74 crystals, none a known magnet or with a U, 83 quadrupole couplings lay typically 10% from the measured ones, but small ones can be far off, and in four salts with nearly degenerate d orbitals Fe's Mössbauer splittings were mostly 1.6 to 3 times too large."}, "notes": ["The gradients are for atoms at rest. Vzz is the tensor's principal value of largest size. A coupling is the size of eQVzz/h, for the isotope's tabulated quadrupole moment Q (Stone, IAEA, INDC(NDS)-0833, 2021). A site's number counts its element's sites in the structure's order.", "Spin–orbit coupling is left out, which can move the gradients at and beside Te. In our tests it moved some heavy elements' by next to nothing, and Bi's in Bi₂Se₃ by over half.", "The gradients are those of the magnetic state, whose order, uneven filling of the orbitals or slight distortion can give a site a gradient or an asymmetry that the structure's symmetry forbids. Where it makes a site's atoms differ, the largest is given. An NQR line leaves out the hyperfine field of that order, which would split it.", "The remaining notes are on the crystal's structure and ground state.", "r²SCAN+rVV10 can give a metal moments that are too large, or that the real one lacks, and can choose the wrong order."], "caution": "Some of these results are doubtful; see the notes after them.", "structure": {"cell": {"a": 3.711, "c": 83.002}, "sites": [["Nb", "6c", 0, 0, 0.0413], ["Nb", "6c", 0, 0, 0.4585], ["Te", "6c", 0, 0, 0.1032], ["Te", "6c", 0, 0, 0.147], ["Te", "6c", 0, 0, 0.2701], ["Te", "6c", 0, 0, 0.3138]], "relaxed_in": "r²SCAN+rVV10", "starting_structure": "a calculated one from the Alexandria database"}, "values": {"sites": {"Nb1": {"Vzz_1e21_V_per_m2": -7.44, "asymmetry": 0.0, "Vzz_axis": "along c", "isotope": "93Nb", "quadrupole_coupling_size_MHz": 57.6, "highest_NQR_line_MHz": 9.59}, "Nb2": {"Vzz_1e21_V_per_m2": -7.68, "asymmetry": 0.0, "Vzz_axis": "along c", "isotope": "93Nb", "quadrupole_coupling_size_MHz": 59.4, "highest_NQR_line_MHz": 9.9}, "Te1": {"Vzz_1e21_V_per_m2": -11.3, "asymmetry": 0.0}, "Te2": {"Vzz_1e21_V_per_m2": -9.14, "asymmetry": 0.0}, "Te3": {"Vzz_1e21_V_per_m2": -10.2, "asymmetry": 0.0}, "Te4": {"Vzz_1e21_V_per_m2": -8.19, "asymmetry": 0.0}}}, "ground_state": {"method": "r²SCAN+rVV10", "program": "dft", "energy_above_hull_meV_per_atom": 0, "magnetic_order": "ferrimagnetic", "kind_of_order_is_decided_in_this_method": false}, "notes_on_the_results": {"notes": ["By Löwdin's projections, Nb1's d orbitals hold 4.29 electrons, and dxy + dx²−y² − (dxz + dyz)/2 − dz² is −0.09, with z along the axis of Vzz; Nb2's d orbitals hold 4.28 electrons, and dxy + dx²−y² − (dxz + dyz)/2 − dz² is −0.08, with z along the axis of Vzz. These counts move charge from anions to cations, so they compare only between sites with like neighbours, and to about 0.03 electron. A positive imbalance makes Vzz more positive, but uneven p orbitals, which aren't counted, often outweigh it.", "At Te1, Te2, Te3 and Te4, a coarser mesh of k-points may change the gradient by up to a quarter, or by 0.04 × 10²¹ V/m² where it is small.", "The remaining notes are on the crystal's structure and ground state.", "The crystal's relaxation moved far from the starting structure.", "The crystal's relaxation began in space group Cmce with 12 atoms in the primitive cell, and didn't keep that symmetry, though it ended within 0.03 Å of some that it had lacked.", "The magnetic order is undecided, since the lowest states are too close to rank with confidence. Its opposed Nb moments are equal, as in an antiferromagnet, and it counts as ferrimagnetic only because no symmetry relates their sites."]}, "run_times": {"this_property": ["r²SCAN+rVV10 single point with electric field gradients, 2 runs (12 atoms, spin-polarised): 95 s (338 k-points) and 4.2 min (648 k-points) on 16 vCPUs (AMD EPYC).", "r²SCAN+rVV10 single point (12 atoms, 256 k-points, spin-polarised): 77 s on 16 vCPUs (AMD EPYC).", "Together these used 1.9 vCPU-hours."]}}